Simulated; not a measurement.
{"formula": "MnRhTiSe4", "space_group": "Cm", "property": "band gap", "method": {"name": "HSE06, without phonons or spin–orbit coupling", "program": "dft", "known_error": "In our tests HSE06 and r²SCAN disagreed on which magnets are half-metals, as on Co₂MnSi and Co₂FeSi, and we have no test of one spin's gap against measurement."}, "notes": ["HSE06 exaggerates a metal's splitting of the spins, and can make a half-metal of one that really has no such gap, or no moments.", "The calculation keeps the crystal's symmetry, so it could miss a gap that needs orbitals or charges to order, or atoms to pair.", "Spin–orbit coupling, which is left out, can open a gap in a partly filled 4d or 5d shell.", "The remaining notes are on the crystal's structure and ground state.", "Without a U, r²SCAN can turn an insulating sulfide or selenide with moments into a metal, as r²SCAN did GaV₄S₈ in our tests, though most such metals had no gap in HSE06 either.", "r²SCAN can give a metal moments that are too large, or that the real one lacks, and can choose the wrong order."], "structure": {"cell": {"a": 13.627, "b": 3.622, "c": 6.224, "beta": 115.57}, "sites": [["Mn", "2a", 0, 0, 0], ["Rh", "2a", 0.2539, 0, 0.2916], ["Ti", "2a", 0.7456, 0, 0.6854], ["Se", "2a", 0.1146, 0, 0.4598], ["Se", "2a", 0.3567, 0, 0.0163], ["Se", "2a", 0.6402, 0, 0.985], ["Se", "2a", 0.8812, 0, 0.5307]], "relaxed_in": "r²SCAN", "starting_structure": "a calculated one from the Open Quantum Materials Database"}, "values": {"band_gap_eV": 0.0, "gap_of_one_spin_eV": 0.82}, "ground_state": {"method": "r²SCAN", "program": "dft", "energy_above_hull_meV_per_atom": 39, "band_gap_eV": 0.0, "magnetic_order": "ferrimagnetic"}, "notes_on_the_results": {"notes": ["It is a half-metal in HSE06: the majority spin has a gap of 0.82 eV, with the Fermi level about 0.7 eV above the gap's lower edge.", "In r²SCAN it isn't a half-metal."]}, "run_times": {"this_property": ["HSE06 single point with band energies, 2 runs (7 atoms, 135 k-points, bands at 11 k-points, spin-polarised): 9.7 to 13 min each on 16 vCPUs (AMD EPYC).", "PBEsol+U single point (7 atoms, 16 k-points, spin-polarised): 11 s on 4 vCPUs (AMD EPYC).", "PBEsol+U search for the lowest filling of the orbitals (7 atoms, 16 k-points, spin-polarised, light settings): 13 s on 4 vCPUs (AMD EPYC).", "PBEsol+U single point, 5 runs (7 atoms, 16 k-points, spin-polarised): 8 to 14 s each on 4 vCPUs (AMD EPYC), summing to 53 s.", "Together these used 6.1 vCPU-hours."]}}